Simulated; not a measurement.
{"material": "amorphous Hf₀.₈Al₀.₂O₁.₉ on GaSb", "family": "amorphous insulators on silicon, germanium and other cubic channels", "design": {"channel": "GaSb", "host": "Hf", "guest": "Al", "share": 0.2, "nitrogen": 0}, "what": "one periodic stack of amorphous Hf₀.₈Al₀.₂O₁.₉ and GaSb(001), with two interfaces", "formula": "Al10Ga48Hf40O107Sb40", "method": "A stack is periodic, with two abrupt interfaces on GaSb(001), and has no native oxide, interlayer, hydrogen or fixed charge. Both of the channel's faces end in Ga. The insulator has just enough extra anions to take the electrons of the faces' cut bonds. The insulator was melted and quenched between the faces by the learned potential PET-MAD, with every mass set to 25 u, under restraints that keep the channel whole, its back bonds free of anions, the anions apart and the film unpolarised. Then r²SCAN relaxed it for up to about eight steps at one k-point, with the channel's inner planes held, and lined up the two sides by the potentials at their atoms. The insulator's edges are medians over 6 cells of the glass alone, which PET-MAD quenched and r²SCAN relaxed. They are from PBE0 with 1/ε∞ of exact exchange, in one snapshot of PET-MAD's zero-point and 300 K vibrations. The channel's edges are HSE06's at r²SCAN's lattice, with the valence edge raised as spin–orbit coupling raises r²SCAN's. The code is our DFT code, but for the channel's lattice and spin–orbit shift and the glass's ε∞, which are VASP's.", "check_against_measurements": {"summary": "This method failed its check, against internal photoemission from one group on 12 channels and photoemission from seven groups on silicon. Between channels, a change in the insulator's conduction edge over the channel's valence edge was 0.68 eV off (root mean square), where 0.5 was allowed and predicting no change gives 0.70. A change of insulator was 0.69 eV off for electrons, against 0.64, and 0.87 for holes, against 0.92. Without silica, both were about twice as far off as predicting no change. Against internal photoemission, the conduction edges of insulators other than silica lay 0.5 eV too low on silicon, on average, and 0.5 eV too high on germanium. Barriers for holes were 0.7 eV too high on average, and Al₂O₃'s and HfO₂'s on silicon 0.9 to 2.3 eV too high. Nine of the alloy channels weren't compared, SiGe among them. The channel's gap, which the barrier for electrons subtracts, is unchecked, as are the density, the permittivity and the bonds.", "properties": {}}, "caveats": ["The potential feels no long-range field, and it sets where the ions near the interface end up, and so the interface's dipole. Melting eight pairs again in r²SCAN moved their mean barriers by up to 0.7 eV, and the standard errors leave that out.", "A stack has a gap if r²SCAN gives it over 0.3 eV at its one k-point. The others are averaged in, and the mean is unsound if they are the majority.", "By our own rule, a cell is partly crystallised if its cations' strongest Bragg peak is over half a perfect crystal's. Glassy ones have 0.15 to 0.4 of it, and some lie between.", "The hybrid's gaps of these glasses can miss those of real films by about 2 eV either way. Silica's is 9.9 eV against a measured 8.9 (Afanas'ev and Stesmans, 2000)."], "this_stack": {"electron_barrier_ev": 2.201, "hole_barrier_ev": 3.672, "r2scan_gap_at_one_k_point_ev": 1.034}, "mean_of_all_stacks": {"electron_barrier_ev": 2.382, "hole_barrier_ev": 3.492, "percent_with_a_gap": 100.0}, "partly_crystallised": false, "strongest_bragg_peak_of_the_cations": 0.239, "mean_atom_of_the_channel_faces": {"bonds_to_insulator_anions": 2.0, "bonds_to_insulator_cations": 0.062, "bonds_along_the_face": 0.0, "share_with_under_four_bonds": 0.125}, "largest_force_left_ev_angstrom": 0.157, "quench_ps": 13.8, "structure_from_learned_potential": {"lattice_angstrom": [[12.272, 0.0, 0.0], [0.0, 12.272, 0.0], [0.0, 0.0, 31.166]], "sites_fractional": [["Ga", 0.0404, 0.0423, 0.504], ["Ga", 0.2234, 0.2311, 0.4814], ["Ga", 0.001, 0.5261, 0.4968], ["Ga", 0.2029, 0.7222, 0.4983], ["Ga", 0.5285, 0.9795, 0.5017], ["Ga", 0.7765, 0.268, 0.4896], ["Ga", 0.5204, 0.5218, 0.4982], ["Ga", 0.7951, 0.804, 0.4787], ["Sb", 0.1099, 0.3822, 0.4419], ["Sb", 0.3877, 0.1154, 0.4492], ["Sb", 0.1277, 0.8857, 0.449], ["Sb", 0.3716, 0.6262, 0.4479], ["Sb", 0.6278, 0.3799, 0.4467], ["Sb", 0.8878, 0.1223, 0.446], ["Sb", 0.621, 0.8714, 0.4388], ["Sb", 0.8837, 0.6349, 0.4399], ["Ga", 0.9972, 0.2508, 0.3932], ["Ga", 0.2566, 0.0005, 0.3964], ["Ga", 0.0102, 0.7613, 0.3934], ["Ga", 0.2513, 0.4999, 0.396], ["Ga", 0.4999, 0.2485, 0.3964], ["Ga", 0.752, 0.005, 0.3948], ["Ga", 0.4916, 0.7419, 0.3937], ["Ga", 0.7516, 0.5024, 0.3944], ["Sb", 0.125, 0.125, 0.3445], ["Sb", 0.375, 0.375, 0.3445], ["Sb", 0.125, 0.625, 0.3445], ["Sb", 0.375, 0.875, 0.3445], ["Sb", 0.625, 0.125, 0.3445], ["Sb", 0.875, 0.375, 0.3445], ["Sb", 0.625, 0.625, 0.3445], ["Sb", 0.875, 0.875, 0.3445], ["Ga", 0.0, 0.0, 0.2953], ["Ga", 0.25, 0.25, 0.2953], ["Ga", 0.0, 0.5, 0.2953], ["Ga", 0.25, 0.75, 0.2953], ["Ga", 0.5, 0.0, 0.2953], ["Ga", 0.75, 0.25, 0.2953], ["Ga", 0.5, 0.5, 0.2953], ["Ga", 0.75, 0.75, 0.2953], ["Sb", 0.125, 0.375, 0.2461], ["Sb", 0.375, 0.125, 0.2461], ["Sb", 0.125, 0.875, 0.2461], ["Sb", 0.375, 0.625, 0.2461], ["Sb", 0.625, 0.375, 0.2461], ["Sb", 0.875, 0.125, 0.2461], ["Sb", 0.625, 0.875, 0.2461], ["Sb", 0.875, 0.625, 0.2461], ["Ga", 0.0, 0.25, 0.1969], ["Ga", 0.25, 0.0, 0.1969], ["Ga", 0.0, 0.75, 0.1969], ["Ga", 0.25, 0.5, 0.1969], ["Ga", 0.5, 0.25, 0.1969], ["Ga", 0.75, 0.0, 0.1969], ["Ga", 0.5, 0.75, 0.1969], ["Ga", 0.75, 0.5, 0.1969], ["Sb", 0.125, 0.125, 0.1477], ["Sb", 0.375, 0.375, 0.1477], ["Sb", 0.125, 0.625, 0.1477], ["Sb", 0.375, 0.875, 0.1477], ["Sb", 0.625, 0.125, 0.1477], ["Sb", 0.875, 0.375, 0.1477], ["Sb", 0.625, 0.625, 0.1477], ["Sb", 0.875, 0.875, 0.1477], ["Ga", 0.997, 0.0056, 0.0994], ["Ga", 0.2471, 0.254, 0.0943], ["Ga", 0.9989, 0.5002, 0.0977], ["Ga", 0.2572, 0.7427, 0.1014], ["Ga", 0.5066, 0.9975, 0.0931], ["Ga", 0.7522, 0.2477, 0.0942], ["Ga", 0.5052, 0.4896, 0.0993], ["Ga", 0.7446, 0.7553, 0.0955], ["Sb", 0.1228, 0.3892, 0.0441], ["Sb", 0.373, 0.121, 0.044], ["Sb", 0.1226, 0.8664, 0.0582], ["Sb", 0.3965, 0.6318, 0.0542], ["Sb", 0.6139, 0.3618, 0.0452], ["Sb", 0.8951, 0.1295, 0.0415], ["Sb", 0.647, 0.8891, 0.039], ["Sb", 0.8622, 0.614, 0.0492], ["Ga", 0.0369, 0.2374, 0.9881], ["Ga", 0.2703, 0.9519, 0.0088], ["Ga", 0.9645, 0.7768, 0.0149], ["Ga", 0.2627, 0.531, 0.0041], ["Ga", 0.5139, 0.2201, 0.9883], ["Ga", 0.8232, 0.9817, 0.9851], ["Ga", 0.5266, 0.7405, 0.9985], ["Ga", 0.7203, 0.5061, 0.9986], ["Hf", 0.7881, 0.821, 0.6467], ["O", 0.1233, 0.6201, 0.6911], ["O", 0.8398, 0.2522, 0.6315], ["Hf", 0.5524, 0.9784, 0.598], ["O", 0.0132, 0.3017, 0.5868], ["O", 0.4536, 0.5359, 0.8131], ["O", 0.9551, 0.5225, 0.7144], ["Hf", 0.1721, 0.6156, 0.5805], ["O", 0.5012, 0.4694, 0.7409], ["O", 0.8231, 0.0595, 0.6061], ["O", 0.1255, 0.1635, 0.518], ["Hf", 0.1802, 0.297, 0.5804], ["O", 0.7962, 0.6437, 0.7444], ["O", 0.5514, 0.351, 0.8553], ["O", 0.802, 0.044, 0.9317], ["Hf", 0.6797, 0.9056, 0.833], ["O", 0.3994, 0.2935, 0.7863], ["Hf", 0.1679, 0.0165, 0.9054], ["Hf", 0.3599, 0.5651, 0.7582], ["O", 0.6851, 0.2551, 0.6927], ["Hf", 0.2493, 0.032, 0.6415], ["Hf", 0.7455, 0.3862, 0.9071], ["O", 0.1971, 0.5588, 0.7771], ["Hf", 0.3757, 0.9323, 0.7424], ["Hf", 0.5611, 0.5163, 0.597], ["O", 0.6271, 0.2769, 0.7734], ["O", 0.1115, 0.3001, 0.8484], ["O", 0.0301, 0.4427, 0.7871], ["O", 0.4401, 0.2747, 0.9388], ["O", 0.7123, 0.5115, 0.8089], ["O", 0.7326, 0.4516, 0.7179], ["O", 0.7975, 0.4114, 0.9641], ["O", 0.0183, 0.0584, 0.9046], ["Hf", 0.4503, 0.6738, 0.8511], ["O", 0.3622, 0.7056, 0.7959], ["O", 0.5418, 0.3742, 0.6304], ["O", 0.3078, 0.9147, 0.6822], ["O", 0.5275, 0.8229, 0.8443], ["Hf", 0.5817, 0.3929, 0.694], ["O", 0.1711, 0.9238, 0.8553], ["O", 0.0917, 0.7265, 0.813], ["Hf", 0.0303, 0.2665, 0.7904], ["Hf", 0.1152, 0.4749, 0.7297], ["O", 0.3548, 0.9295, 0.8062], ["O", 0.8989, 0.8509, 0.6011], ["O", 0.9396, 0.8889, 0.769], ["O", 0.4695, 0.6492, 0.6103], ["Hf", 0.8944, 0.1573, 0.8902], ["Hf", 0.86, 0.4902, 0.7674], ["O", 0.7182, 0.469, 0.5905], ["O", 0.9778, 0.2636, 0.9333], ["O", 0.1515, 0.4, 0.9299], ["Hf", 0.8029, 0.9433, 0.5582], ["O", 0.6844, 0.885, 0.6023], ["Hf", 0.8635, 0.7528, 0.7847], ["O", 0.0221, 0.1245, 0.7532], ["O", 0.258, 0.7176, 0.6271], ["O", 0.2963, 0.7052, 0.8762], ["Hf", 0.2063, 0.7708, 0.6883], ["O", 0.3707, 0.8406, 0.9963], ["O", 0.7698, 0.751, 0.8386], ["Hf", 0.8626, 0.3842, 0.5942], ["Hf", 0.3177, 0.7918, 0.9393], ["O", 0.2162, 0.1452, 0.6933], ["O", 0.5989, 0.1165, 0.9666], ["O", 0.6062, 0.0025, 0.8831], ["Hf", 0.3565, 0.8051, 0.5866], ["O", 0.9262, 0.6059, 0.8076], ["Hf", 0.7612, 0.122, 0.6647], ["Al", 0.0765, 0.5841, 0.8155], ["Al", 0.655, 0.8705, 0.7223], ["O", 0.6041, 0.6305, 0.8759], ["O", 0.6259, 0.6163, 0.9775], ["O", 0.8898, 0.5156, 0.6387], ["O", 0.1138, 0.775, 0.5462], ["O", 0.1464, 0.145, 0.6098], ["O", 0.4254, 0.54, 0.8984], ["O", 0.3611, 0.9228, 0.9033], ["O", 0.9017, 0.8588, 0.9755], ["O", 0.4663, 0.4469, 0.5485], ["O", 0.5747, 0.014, 0.7995], ["Hf", 0.5077, 0.1584, 0.7873], ["O", 0.7211, 0.8576, 0.7709], ["Hf", 0.3083, 0.2627, 0.7303], ["O", 0.2321, 0.8318, 0.7493], ["O", 0.0441, 0.6742, 0.6132], ["O", 0.1749, 0.4585, 0.5924], ["O", 0.5001, 0.2171, 0.5661], ["O", 0.8047, 0.0053, 0.834], ["O", 0.8193, 0.2968, 0.5419], ["Hf", 0.9716, 0.1456, 0.6057], ["O", 0.4037, 0.0975, 0.7437], ["O", 0.2486, 0.162, 0.8927], ["O", 0.3248, 0.4425, 0.9621], ["Al", 0.6692, 0.0957, 0.92], ["O", 0.3057, 0.6932, 0.5447], ["O", 0.7385, 0.6725, 0.6183], ["O", 0.4714, 0.7167, 0.9405], ["O", 0.202, 0.23, 0.7824], ["O", 0.3326, 0.2927, 0.6073], ["O", 0.1056, 0.8735, 0.659], ["O", 0.7292, 0.2149, 0.8972], ["O", 0.3775, 0.6666, 0.7055], ["O", 0.7369, 0.9495, 0.6852], ["O", 0.946, 0.1543, 0.8259], ["Hf", 0.271, 0.2845, 0.9413], ["O", 0.2826, 0.3111, 0.5276], ["O", 0.9041, 0.5193, 0.5441], ["Hf", 0.8936, 0.0393, 0.7807], ["Hf", 0.5054, 0.712, 0.6686], ["Hf", 0.286, 0.2472, 0.838], ["Al", 0.0742, 0.1707, 0.7043], ["Hf", 0.256, 0.5308, 0.9081], ["O", 0.6658, 0.7479, 0.6887], ["O", 0.5121, 0.8638, 0.7206], ["Hf", 0.2272, 0.8056, 0.8171], ["O", 0.1314, 0.5867, 0.5151], ["O", 0.7784, 0.7686, 0.5366], ["O", 0.8661, 0.3196, 0.767], ["O", 0.5932, 0.4446, 0.9271], ["O", 0.8056, 0.5289, 0.8882], ["Hf", 0.7731, 0.6173, 0.5602], ["O", 0.3997, 0.0671, 0.6247], ["Hf", 0.4766, 0.2159, 0.63], ["O", 0.8845, 0.331, 0.8679], ["O", 0.0842, 0.3117, 0.7196], ["O", 0.6427, 0.0121, 0.541], ["O", 0.2792, 0.4257, 0.7229], ["Al", 0.7521, 0.2549, 0.7444], ["O", 0.4798, 0.848, 0.63], ["O", 0.4165, 0.1347, 0.84], ["O", 0.8534, 0.9356, 0.497], ["O", 0.113, 0.5308, 0.8672], ["O", 0.3248, 0.3691, 0.879], ["Al", 0.5542, 0.5891, 0.9284], ["O", 0.7938, 0.1167, 0.7365], ["O", 0.5975, 0.5547, 0.6658], ["Al", 0.7355, 0.6118, 0.8539], ["O", 0.4497, 0.2746, 0.6937], ["Al", 0.9897, 0.612, 0.6624], ["O", 0.9798, 0.1168, 0.6673], ["Hf", 0.4521, 0.9726, 0.857], ["Hf", 0.0637, 0.8518, 0.5964], ["Hf", 0.0268, 0.3895, 0.8885], ["O", 0.2337, 0.6393, 0.9557], ["Al", 0.4733, 0.3886, 0.9013], ["O", 0.1985, 0.9156, 0.9554], ["Al", 0.4057, 0.3182, 0.5563], ["O", 0.61, 0.106, 0.6361], ["Hf", 0.7668, 0.589, 0.6816], ["O", 0.9961, 0.0061, 0.5615], ["O", 0.235, 0.921, 0.5926], ["Hf", 0.5735, 0.4265, 0.8016], ["O", 0.8899, 0.7138, 0.6757], ["O", 0.4513, 0.9158, 0.5488], ["O", 0.6202, 0.5904, 0.5364], ["O", 0.1766, 0.1857, 0.9743]]}, "structure_after_r2scan": {"lattice_angstrom": [[12.272, 0.0, 0.0], [0.0, 12.272, 0.0], [0.0, 0.0, 31.166]], "sites_fractional": [["Ga", 0.0442, 0.0472, 0.5042], ["Ga", 0.2269, 0.2333, 0.4815], ["Ga", 0.9999, 0.5247, 0.4971], ["Ga", 0.2055, 0.7193, 0.4983], ["Ga", 0.5231, 0.978, 0.5027], ["Ga", 0.7746, 0.2691, 0.4891], ["Ga", 0.5186, 0.5226, 0.4996], ["Ga", 0.7903, 0.8009, 0.4792], ["Sb", 0.1096, 0.3809, 0.4425], ["Sb", 0.3876, 0.1152, 0.4497], ["Sb", 0.1314, 0.8871, 0.4504], ["Sb", 0.3708, 0.6254, 0.4485], ["Sb", 0.6265, 0.3827, 0.4474], ["Sb", 0.8881, 0.1229, 0.4472], ["Sb", 0.6186, 0.8723, 0.4393], ["Sb", 0.8851, 0.6368, 0.4404], ["Ga", 0.9963, 0.2501, 0.393], ["Ga", 0.2571, 0.0004, 0.3961], ["Ga", 0.0124, 0.7643, 0.3939], ["Ga", 0.251, 0.4993, 0.3957], ["Ga", 0.5004, 0.2493, 0.3964], ["Ga", 0.7525, 0.005, 0.3952], ["Ga", 0.4907, 0.7419, 0.3937], ["Ga", 0.7528, 0.5036, 0.3946], ["Sb", 0.125, 0.125, 0.3445], ["Sb", 0.375, 0.375, 0.3445], ["Sb", 0.125, 0.625, 0.3445], ["Sb", 0.375, 0.875, 0.3445], ["Sb", 0.625, 0.125, 0.3445], ["Sb", 0.875, 0.375, 0.3445], ["Sb", 0.625, 0.625, 0.3445], ["Sb", 0.875, 0.875, 0.3445], ["Ga", 0.0, 0.0, 0.2953], ["Ga", 0.25, 0.25, 0.2953], ["Ga", 0.0, 0.5, 0.2953], ["Ga", 0.25, 0.75, 0.2953], ["Ga", 0.5, 0.0, 0.2953], ["Ga", 0.75, 0.25, 0.2953], ["Ga", 0.5, 0.5, 0.2953], ["Ga", 0.75, 0.75, 0.2953], ["Sb", 0.125, 0.375, 0.2461], ["Sb", 0.375, 0.125, 0.2461], ["Sb", 0.125, 0.875, 0.2461], ["Sb", 0.375, 0.625, 0.2461], ["Sb", 0.625, 0.375, 0.2461], ["Sb", 0.875, 0.125, 0.2461], ["Sb", 0.625, 0.875, 0.2461], ["Sb", 0.875, 0.625, 0.2461], ["Ga", 0.0, 0.25, 0.1969], ["Ga", 0.25, 0.0, 0.1969], ["Ga", 0.0, 0.75, 0.1969], ["Ga", 0.25, 0.5, 0.1969], ["Ga", 0.5, 0.25, 0.1969], ["Ga", 0.75, 0.0, 0.1969], ["Ga", 0.5, 0.75, 0.1969], ["Ga", 0.75, 0.5, 0.1969], ["Sb", 0.125, 0.125, 0.1477], ["Sb", 0.375, 0.375, 0.1477], ["Sb", 0.125, 0.625, 0.1477], ["Sb", 0.375, 0.875, 0.1477], ["Sb", 0.625, 0.125, 0.1477], ["Sb", 0.875, 0.375, 0.1477], ["Sb", 0.625, 0.625, 0.1477], ["Sb", 0.875, 0.875, 0.1477], ["Ga", 0.9962, 0.0062, 0.0988], ["Ga", 0.244, 0.255, 0.0942], ["Ga", 0.997, 0.5005, 0.0981], ["Ga", 0.257, 0.7424, 0.1013], ["Ga", 0.5039, 0.9991, 0.0931], ["Ga", 0.7514, 0.2478, 0.094], ["Ga", 0.5045, 0.4894, 0.0992], ["Ga", 0.7421, 0.7569, 0.0956], ["Sb", 0.1161, 0.3864, 0.0439], ["Sb", 0.3661, 0.1181, 0.044], ["Sb", 0.1209, 0.8642, 0.0578], ["Sb", 0.3916, 0.6274, 0.0533], ["Sb", 0.6083, 0.3579, 0.0456], ["Sb", 0.8889, 0.1275, 0.0416], ["Sb", 0.638, 0.885, 0.0382], ["Sb", 0.8569, 0.612, 0.0498], ["Ga", 0.0293, 0.2336, 0.9879], ["Ga", 0.2667, 0.9474, 0.0074], ["Ga", 0.9611, 0.7734, 0.0163], ["Ga", 0.2574, 0.5226, 0.0042], ["Ga", 0.5046, 0.2157, 0.9888], ["Ga", 0.8098, 0.9776, 0.9878], ["Ga", 0.5139, 0.7381, 0.9968], ["Ga", 0.7126, 0.5049, 0.0], ["Hf", 0.7903, 0.821, 0.6463], ["O", 0.1186, 0.618, 0.6909], ["O", 0.8366, 0.2528, 0.6302], ["Hf", 0.5501, 0.977, 0.5994], ["O", 0.0122, 0.3016, 0.5867], ["O", 0.4462, 0.5335, 0.8128], ["O", 0.9479, 0.5209, 0.7158], ["Hf", 0.1718, 0.6128, 0.58], ["O", 0.494, 0.4656, 0.7411], ["O", 0.8217, 0.0599, 0.6044], ["O", 0.13, 0.1689, 0.5204], ["Hf", 0.1787, 0.2926, 0.5786], ["O", 0.8037, 0.6482, 0.7483], ["O", 0.538, 0.3425, 0.8538], ["O", 0.7915, 0.0364, 0.9336], ["Hf", 0.6767, 0.9024, 0.8337], ["O", 0.3909, 0.2879, 0.7863], ["Hf", 0.1579, 0.0051, 0.903], ["Hf", 0.3536, 0.562, 0.7577], ["O", 0.6855, 0.2588, 0.6922], ["Hf", 0.2473, 0.0295, 0.641], ["Hf", 0.7404, 0.3795, 0.9094], ["O", 0.1888, 0.5563, 0.7775], ["Hf", 0.373, 0.9255, 0.7427], ["Hf", 0.5604, 0.5186, 0.5981], ["O", 0.6195, 0.2741, 0.7728], ["O", 0.1035, 0.2926, 0.8479], ["O", 0.0253, 0.4375, 0.787], ["O", 0.4317, 0.2672, 0.9387], ["O", 0.7035, 0.5067, 0.8093], ["O", 0.7272, 0.4562, 0.7203], ["O", 0.79, 0.407, 0.9666], ["O", 0.0093, 0.0499, 0.9044], ["Hf", 0.4424, 0.6699, 0.8515], ["O", 0.3517, 0.7014, 0.7966], ["O", 0.5356, 0.3777, 0.6318], ["O", 0.3035, 0.913, 0.6834], ["O", 0.5234, 0.8173, 0.8436], ["Hf", 0.5789, 0.3942, 0.6943], ["O", 0.1562, 0.9089, 0.8537], ["O", 0.067, 0.718, 0.8082], ["Hf", 0.0226, 0.2597, 0.7894], ["Hf", 0.1077, 0.4717, 0.7293], ["O", 0.3436, 0.9194, 0.8062], ["O", 0.8979, 0.8521, 0.6003], ["O", 0.9454, 0.8889, 0.7755], ["O", 0.4694, 0.6533, 0.6119], ["Hf", 0.8824, 0.144, 0.8885], ["Hf", 0.8533, 0.486, 0.769], ["O", 0.7169, 0.4698, 0.5917], ["O", 0.9687, 0.2551, 0.9331], ["O", 0.143, 0.3911, 0.9303], ["Hf", 0.795, 0.9424, 0.5575], ["O", 0.6816, 0.8842, 0.6037], ["Hf", 0.8814, 0.7451, 0.7908], ["O", 0.0106, 0.1198, 0.752], ["O", 0.2573, 0.7155, 0.6282], ["O", 0.2862, 0.6946, 0.8764], ["Hf", 0.198, 0.772, 0.6859], ["O", 0.3673, 0.8361, 0.9938], ["O", 0.7668, 0.7465, 0.8388], ["Hf", 0.8618, 0.3848, 0.5934], ["Hf", 0.3063, 0.7837, 0.9379], ["O", 0.209, 0.1417, 0.6937], ["O", 0.5899, 0.1104, 0.9685], ["O", 0.5967, 0.9954, 0.8846], ["Hf", 0.3605, 0.7986, 0.5877], ["O", 0.915, 0.5888, 0.8151], ["Hf", 0.7615, 0.1238, 0.6636], ["Al", 0.0669, 0.572, 0.8161], ["Al", 0.6603, 0.8729, 0.7235], ["O", 0.5969, 0.6242, 0.8752], ["O", 0.6161, 0.6106, 0.977], ["O", 0.8896, 0.516, 0.6391], ["O", 0.1143, 0.7751, 0.5448], ["O", 0.1441, 0.1441, 0.6107], ["O", 0.4183, 0.531, 0.8984], ["O", 0.3494, 0.9144, 0.9009], ["O", 0.8937, 0.8582, 0.9796], ["O", 0.4642, 0.4503, 0.5503], ["O", 0.5668, 0.0111, 0.8012], ["Hf", 0.5002, 0.1547, 0.7875], ["O", 0.7295, 0.8743, 0.7723], ["Hf", 0.3025, 0.2583, 0.7296], ["O", 0.2222, 0.826, 0.7483], ["O", 0.0451, 0.6753, 0.6128], ["O", 0.1738, 0.4563, 0.5919], ["O", 0.5007, 0.2205, 0.5671], ["O", 0.7977, 0.0099, 0.8391], ["O", 0.8194, 0.2971, 0.5413], ["Hf", 0.9695, 0.146, 0.6045], ["O", 0.3976, 0.0898, 0.7445], ["O", 0.2374, 0.1519, 0.8919], ["O", 0.3171, 0.4334, 0.9621], ["Al", 0.6595, 0.0889, 0.9215], ["O", 0.3059, 0.6882, 0.546], ["O", 0.7382, 0.6725, 0.6198], ["O", 0.4619, 0.7102, 0.9384], ["O", 0.1945, 0.2237, 0.7814], ["O", 0.3298, 0.2896, 0.6073], ["O", 0.1017, 0.8775, 0.6572], ["O", 0.7199, 0.2086, 0.8995], ["O", 0.3812, 0.666, 0.7073], ["O", 0.7402, 0.9491, 0.6849], ["O", 0.9416, 0.1472, 0.8253], ["Hf", 0.262, 0.2752, 0.9403], ["O", 0.2854, 0.3144, 0.5272], ["O", 0.9029, 0.5204, 0.5448], ["Hf", 0.8828, 0.0333, 0.7816], ["Hf", 0.5086, 0.7133, 0.6708], ["Hf", 0.277, 0.2397, 0.8373], ["Al", 0.0663, 0.1671, 0.7036], ["Hf", 0.2485, 0.5228, 0.9081], ["O", 0.6698, 0.7483, 0.6913], ["O", 0.5155, 0.8624, 0.7234], ["Hf", 0.2126, 0.7966, 0.8132], ["O", 0.1304, 0.5849, 0.5155], ["O", 0.7717, 0.7686, 0.5376], ["O", 0.8578, 0.3162, 0.768], ["O", 0.5855, 0.4354, 0.9266], ["O", 0.7937, 0.5234, 0.8904], ["Hf", 0.7719, 0.6179, 0.5611], ["O", 0.3979, 0.0672, 0.626], ["Hf", 0.4755, 0.2157, 0.6303], ["O", 0.8762, 0.3225, 0.8684], ["O", 0.075, 0.3083, 0.7191], ["O", 0.638, 0.0109, 0.542], ["O", 0.2718, 0.4218, 0.7239], ["Al", 0.7452, 0.2511, 0.7447], ["O", 0.4782, 0.8495, 0.6329], ["O", 0.4064, 0.1269, 0.8395], ["O", 0.8507, 0.9321, 0.4978], ["O", 0.1061, 0.5237, 0.8678], ["O", 0.3155, 0.3604, 0.8789], ["Al", 0.5478, 0.5813, 0.9275], ["O", 0.7844, 0.114, 0.7369], ["O", 0.5973, 0.557, 0.6673], ["Al", 0.7301, 0.6057, 0.8535], ["O", 0.4465, 0.2712, 0.6945], ["Al", 0.9889, 0.6128, 0.6606], ["O", 0.9705, 0.1168, 0.6665], ["Hf", 0.4449, 0.9655, 0.8561], ["Hf", 0.0631, 0.8555, 0.5933], ["Hf", 0.0188, 0.3797, 0.8886], ["O", 0.2271, 0.6311, 0.9563], ["Al", 0.4646, 0.3801, 0.9008], ["O", 0.1905, 0.9084, 0.9543], ["Al", 0.4052, 0.3208, 0.5572], ["O", 0.6088, 0.1058, 0.6366], ["Hf", 0.7692, 0.5919, 0.6843], ["O", 0.0028, 0.0069, 0.5616], ["O", 0.2376, 0.9171, 0.5933], ["Hf", 0.5649, 0.4224, 0.8016], ["O", 0.8919, 0.7141, 0.6764], ["O", 0.4496, 0.9117, 0.5504], ["O", 0.6184, 0.5922, 0.5379], ["O", 0.1697, 0.1815, 0.9758]]}, "definitions": "The barrier for holes is the channel's valence edge less the insulator's, and that for electrons is the insulator's conduction edge less the channel's. By our own rule, the glass's valence edge passes over one filled level for every 20 anions, which in oxides usually puts it 0.2 to 0.7 eV under the highest, and with nitrogen can put it further. Its conduction edge passes over up to as many empty levels that are spread over fewer than ten atoms.", "run_times": ["r²SCAN and HSE06 on the channel's crystal in our DFT code (8 atoms): 64 s on 16 vCPUs (AMD EPYC).", "melt, quench and vibrations of the glass with PET-MAD, 6 runs (116 atoms): 1,861 to 2,797 s each on 4 vCPUs (AMD EPYC).", "r²SCAN relaxation of the glass in our DFT code, 6 runs (116 atoms): 190 to 754 s each on 16 vCPUs (AMD EPYC, Intel Xeon).", "levels of the glass in our DFT code, once with HSE06 and twice with dielectric-dependent PBE0, 6 runs (116 atoms): 586 to 992 s each on 16 vCPUs (AMD EPYC, Intel Xeon).", "melt and quench of the insulator on the channel with PET-MAD, 10 runs (245 atoms): 1,078 to 1,524 s each on 16 vCPUs (AMD EPYC).", "r²SCAN relaxation of the stack in our DFT code, 10 runs (245 atoms): 314 to 802 s each on 16 vCPUs (AMD EPYC, Intel Xeon)."]}